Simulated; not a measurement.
{"formula": "LiTl3Te2Se6", "space_group": "C2/m", "property": "refractive index and optical absorption", "method": {"name": "r²SCAN with spin–orbit coupling, by independent particles, with the shift that would give HSE06's gap without the coupling, and without excitons, local fields or phonons", "program": "dft"}, "notes": ["Optical spectrum by independent particles, in the DFT code with r²SCAN and spin–orbit coupling, on the structure that r²SCAN+rVV10 relaxed, without excitons, local fields or phonons. Each transition is smeared by 0.1 eV, which limits how well an onset is placed.", "The remaining notes are on the crystal's structure and ground state.", "The ground state's two gaps alone don't show whether spin–orbit coupling has inverted the bands.", "With spin–orbit coupling a gap in r²SCAN+rVV10 is usually too narrow, unless the bands are inverted, so it needn't be nearer the real one than the gap without."], "caution": "Some of these results are doubtful; see the notes after them.", "structure": {"cell": {"a": 7.08, "b": 12.218, "c": 7.776, "beta": 107.12}, "sites": [["Li", "2a", 0, 0, 0], ["Tl", "2d", 0, 0.5, 0.5], ["Tl", "4h", 0, 0.1629, 0.5], ["Te", "4g", 0, 0.3345, 0], ["Se", "4i", 0.2646, 0, 0.8002], ["Se", "8j", 0.2386, 0.1671, 0.2141]], "relaxed_in": "r²SCAN+rVV10", "starting_structure": "a calculated one from the Alexandria database"}, "values": {"refractive_index_at_589_nm": null, "onset_of_direct_absorption_at_1_per_μm_eV": null}, "ground_state": {"method": "r²SCAN+rVV10", "program": "dft", "energy_above_hull_meV_per_atom": 3, "magnetic_order": "none"}, "notes_on_the_results": {"notes": ["Since the unshifted direct gap with the coupling is so narrow, none of the figures in these notes is given as a value.", "Every transition is moved up by 0.11 eV, which without the coupling would make the least direct gap 0.37 eV, as in HSE06. The coupling narrows r²SCAN's least direct gap by 0.11 eV, to 0.15 eV, which the shift makes 0.26 eV. It narrows r²SCAN's band gap by 0.17 eV, and the same change turns the 0.37 eV in HSE06 into 0.20 eV.", "Averaged over polarisations, absorption reaches 1 per μm (10⁴ cm⁻¹) at 0.26 eV, which is 0.06 eV above the band gap of 0.20 eV, and 10 per μm at 0.88 eV. At 589 nm (2.10 eV) it is 85 per μm.", "Some polarisation reaches 1 per μm at 0.26 eV, and at 0.65 eV all of them do, a spread of 0.39 eV. The first polarisation lies at 14° from c and the last along b, 90° apart. In between, the strongest absorption falls back to 1.4 per μm, at 0.42 eV.", "Up to 7 eV, the mean ε₂, smoothed by 0.1 eV, has a peak of 37 at 2.0 eV.", "With the ions held, the mean permittivity is 31.46 in the static limit, for a long-wave index of 5.61 and a birefringence of 1.110. At 589 nm the mean refractive index is 4.53 (4.10 at 30° from c, 4.54 along b and 4.94 at 47° from a), with a birefringence of 0.834. That photon's energy lies above the direct gap, so the index there is the real part of a complex one, and can change fast with the wavelength. The mean index doesn't rise from 656 nm to 486, where it is 5.33 and 3.20, so it has no Abbe number.", "Sunlight (AM1.5G) offers 69.0 mA/cm² above the band gap of 0.20 eV, of which a film 500 nm thick on a mirror, with no reflection at its front, absorbs 66.5 by direct transitions. With only the radiative loss of a perfect absorber with that gap, the film's efficiency would be 1.3%.", "Without the coupling, by the same functional and shift, absorption would reach 1 per μm at 0.63 eV, which is 0.26 eV above its band gap of 0.37 eV; the spread between polarisations would be 0.45 eV; at 589 nm the absorption would be 87 per μm and the index 4.78; the film's efficiency would be 7.4%.", "With the coupling the unshifted direct gap is under 0.15 eV. In this sum one k-point at so narrow a gap stands for its whole cell of the mesh, or is missed, so the absorption near the edge and the permittivity can be out several times over.", "The remaining notes are on the crystal's structure and ground state.", "In r²SCAN+rVV10, a gap as narrow as this crystal's is often half the real one, or less."], "on_the_method": {"known_error": "Our tests don't cover a spectrum that fails its checks."}}, "run_times": {"this_property": ["r²SCAN single point, 2 runs (12 atoms): 8 s (30 k-points) and 13 s (135 k-points) on 4 vCPUs (AMD EPYC).", "r²SCAN single point with band energies (12 atoms, 84 k-points, bands at 135 k-points): 23 s on 16 vCPUs (Intel Xeon).", "r²SCAN single point with band energies, 2 runs (12 atoms, 84 k-points): 8 s (bands at 10 k-points) and 11 s (bands at 27 k-points) on 4 vCPUs (AMD EPYC).", "HSE06 single point with band energies, 3 runs (12 atoms, 48 k-points, bands at 5 k-points): 18 s to 1.7 min each on 16 vCPUs, summing to 3.1 min.", "r²SCAN+SOC single point with band energies (12 atoms, 48 k-points, with a search for the band edges over many further k-points): 24 s on 16 vCPUs (Intel Xeon).", "r²SCAN+SOC ground state and band symmetries (12 atoms, 4×4×4 k-mesh): 59 s on 16 vCPUs (AMD EPYC).", "r²SCAN+SOC single point with independent-particle optics (12 atoms, 100 k-points, 800-point k-mesh for the optics, 286 bands): 4.7 min on 16 vCPUs (AMD EPYC).", "r²SCAN single point with independent-particle optics (12 atoms, 100 k-points, 800-point k-mesh for the optics, 143 bands): 32 s on 16 vCPUs (AMD EPYC).", "r²SCAN single point with independent-particle optics (12 atoms, 5×5×5 k-mesh, 143 bands, k·p interpolation between the k-points): 55 s on 4 vCPUs (AMD EPYC).", "Together these used 2.8 vCPU-hours."]}}